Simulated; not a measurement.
{"formula": "LaP", "space_group": "P6_3/mmc", "property": "orbital make-up of the electronic states", "method": {"name": "r²SCAN+rVV10, with Löwdin's projections of the states", "program": "our DFT code", "known_error": "In our tests on 61 crystals, our DFT code and VASP agreed within 0.05 eV on a centre and 1 point on a share nine times in ten, but another choice of orbitals often changes a share by 10 to 60% of itself, and typically moves a centre by 0.1 eV, or by 0.3 for an early metal's d and 0.7 for a metal's p."}, "notes": ["Our DFT code projects the states on free atoms' orbitals, made orthogonal by Löwdin's method, and our own script averages over energy, so counts and shares are approximate.", "A shell's centre is the mean energy of the middle 80% of its filled states, over all its element's atoms, and its marks are the means around their 10% and 90% points. Its count includes its share of the bonds, so a formally empty shell has one too.", "Energies are from the Fermi level, and states are counted down to −12 eV, or −17 for La 5d and P 3p. A shell may have gaps between its marks, so its centre is a mean and needn't be a level. Weight in a distant band can pull a mark far out, and the centre too.", "Densities of states are of both spins, and are converged to about 5%, except beside narrow peaks and in dips. Those at the Fermi level are averaged over about 0.1 eV, so beside a steep edge they take in its tail.", "The rest of the states lies in shells that aren't named, such as most elements' outer s, or in no orbital, as between the atoms. Most metals' empty p shells aren't projected on, so their neighbours' counts and shares take in part of that weight.", "The d shell of La is wide enough to take in part of the neighbours' states, so its weight in the filled states and at the Fermi level can be too high.", "The f shell of La is empty in the free atom, so its count is mixed in from other states, and its weight in the filled states and at the Fermi level depends much on the projection."], "values": {"filled_shells": {"La 5d": {"electrons_per_atom": 1.9, "centre_eV": null, "lower_mark_eV": null, "upper_mark_eV": -1.1}, "La 4f": {"electrons_per_atom": 0.2, "centre_eV": -1.49, "lower_mark_eV": -4.8, "upper_mark_eV": -0.5}, "P 3p": {"electrons_per_atom": 3.9, "centre_eV": -1.92, "lower_mark_eV": -3.4, "upper_mark_eV": -0.9}}, "states_at_the_fermi_level_per_eV_per_atom": 0.069, "mean_states_per_eV_per_atom_in_ranges_from_the_fermi_level": {"−1.5 to 0 eV": 0.68, "−0.3 to 0 eV": 0.096, "0 to 0.3 eV": 0.12, "0 to 1.5 eV": 0.39}, "shares_at_the_fermi_level_percent": {"La 5d": 54, "P 3p": 31, "La 4f": 8, "the rest": 7}, "states_at_the_fermi_level_per_eV_per_atom_of_its_element": {"La 5d": 0.074, "La 4f": 0.011, "P 3p": 0.043}}, "structure": {"cell": {"a": 4.159, "c": 7.28}, "sites": [["La", "2c", "1/3", "2/3", 0.25], ["P", "2a", 0, 0, 0]], "relaxed_in": "r²SCAN+rVV10", "starting_structure": "a calculated one from the Alexandria database"}, "ground_state": {"method": "r²SCAN+rVV10", "program": "our DFT code", "energy_above_hull_meV_per_atom": 111, "magnetic_order": "none"}, "notes_on_the_results": {"notes": ["Part of La 5d lies far down, among the s bands, which pull its lower mark down to −8.8 eV, and can pull its centre too, which comes out at −2.72 eV, so neither is given as a value.", "Within 1.5 eV of the Fermi level the density of states, per eV and atom and averaged over about 0.1 eV, is highest (1.73) at −1.35 eV. It stays above half of that from −1.63 to −1.02 eV, which reaches beyond those 1.5 eV. Within 1.5 eV of the Fermi level it is lowest (0.050) at −0.05 eV.", "The remaining notes are on the crystal's structure and ground state.", "The crystal lies 111 meV per atom above another structure of this formula, a measured one (COD 1538844) in space group Fm-3m."]}, "run_times": {"this_property": ["Our DFT code, r²SCAN+rVV10 single point with density of states (4 atoms, 500 k-points, 2,916-point k-mesh for the density of states): 21 s on 4 vCPUs (Intel Xeon)."]}}